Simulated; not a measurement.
{"formula": "NaCaBiBr6", "space_group": "P-31c", "property": "refractive index and optical absorption", "method": {"name": "r²SCAN+rVV10 by independent particles, moved to HSE06's gap, without excitons, local fields, phonons or spin–orbit coupling", "program": "dft", "known_error": "In our tests on 54 crystals with direct gaps over 1.2 eV, it missed the refractive index measured below the gap by 3% on average, while Abbe numbers were about a quarter too high, and absorption near the edge was often only half the measured."}, "notes": ["If p, d or f levels of Bi form a band edge, spin–orbit coupling mixes them, which can brighten a weak or forbidden transition, though not one that parity forbids.", "The onsets share the error of HSE06's gap. In our tests on 56 compounds of Tl, Pb or Bi, HSE06 without spin–orbit coupling missed the measured gap by 0.5 eV on average, and was usually too wide.", "Coordinates of k are in the reciprocal axes of the conventional cell.", "The remaining notes are on the crystal's structure and ground state.", "Without spin–orbit coupling, the gap in r²SCAN+rVV10 of a compound of Pb, Bi or Po can be far wider than the real one, as it is in PbTe and Bi₂Te₃.", "With spin–orbit coupling a gap in r²SCAN+rVV10 is usually too narrow, so it needn't be nearer the real one than the gap without."], "caution": "Some of these results are doubtful; see the notes after them.", "structure": {"cell": {"a": 7.246, "c": 12.865}, "sites": [["Na", "2b", 0, 0, 0], ["Ca", "2c", "1/3", "2/3", 0.25], ["Bi", "2d", "2/3", "1/3", 0.25], ["Br", "12i", 0.0012, 0.3466, 0.6238]], "relaxed_in": "r²SCAN+rVV10", "starting_structure": "a calculated one from the Alexandria database"}, "values": {"refractive_index_at_long_wavelengths": 1.99, "electronic_permittivity": 3.97, "refractive_index_at_589_nm": 2.07, "refractive_index_at_589_nm_by_polarisation": {"across c": 2.08, "along c": 2.05}, "birefringence_at_long_wavelengths": 0.026, "birefringence_at_589_nm": 0.029, "abbe_number": 17, "onset_of_direct_absorption_at_1_per_μm_eV": 4.57, "onset_above_band_gap_eV": 0.07, "onset_of_direct_absorption_at_10_per_μm_eV": 4.61, "direct_absorption_at_589_nm_per_μm": 0, "efficiency_of_an_ideal_solar_cell_0.5_μm_thick_by_direct_absorption_percent": 0.0}, "ground_state": {"method": "r²SCAN+rVV10", "program": "dft", "energy_above_hull_meV_per_atom": 7, "magnetic_order": "none"}, "notes_on_the_results": {"notes": ["Every transition is moved up by 0.50 eV, which makes the least direct gap 4.57 eV, as in HSE06. The band gap in HSE06 is 4.50 eV, and without phonons nothing is absorbed between the two.", "The transition across r²SCAN+rVV10's least direct gap, at a point near k = (0, 0, 0.33), is forbidden or nearly so: its Kane energy 2|p|²/m is under 0.01 eV. The first transition at that point whose mean Kane energy is 1 eV or more lies 0.04 eV higher. But absorption is strong just above that gap, so the transition across the least direct gap doesn't describe the edge.", "The polarisations' onsets lie close together: their spread, from where one reaches 1 per μm to where all do, is 0.02 eV.", "Up to 12 eV, the mean ε₂, smoothed by 0.1 eV, has 6 peaks, of which the lowest in energy and the most prominent are 9.0 at 4.9 eV, 10 at 5.7 eV, 3.9 at 9.5 eV and 4.2 at 10.3 eV.", "Spin–orbit coupling, which is left out, narrows the least direct gap by 1.16 eV, and may move the onsets by as much."]}, "run_times": {"this_property": ["HSE06 single point with band energies (18 atoms, 12 k-points, bands at 5 k-points): 45 s on 16 vCPUs (Intel Xeon).", "r²SCAN+rVV10 single point with independent-particle optics (18 atoms, 48 k-points, 187 bands, k·p interpolation between the k-points): 1.9 min on 4 vCPUs (Intel Xeon).", "r²SCAN+rVV10 single point with independent-particle optics (18 atoms, 48 k-points, 1 k-point for the optics, 58 empty bands): 53 s on 4 vCPUs (Intel Xeon).", "Together these used 23 vCPU-minutes."]}}